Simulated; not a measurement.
{"formula": "FeTiO3", "space_group": "P1", "property": "effective masses", "method": {"name": "r²SCAN+U without spin–orbit coupling or phonons, as the bare bands' conductivity masses, averaged over each edge's carriers at 300 K", "program": "The DFT code and BoltzTraP2 26.3.1"}, "notes": ["A carrier's mass is the harmonic mean over directions.", "The distance to the next band is the least at one k-point, among the states within 0.1 eV of the edge.", "The moments are held in their order, which a real crystal may have lost at 300 K. Another order, even of nearly the same energy, can halve or double a heavy mass.", "Values are capped at 50 mₑ. A heavier mass is only rough, and the interpolation's noise can make it far too light.", "These masses can depend strongly on the U, and with the same U two codes differed by a quarter in one of our tests. Real carriers in such a crystal may hop as small polarons, which are left out.", "The remaining notes are on the crystal's structure and ground state.", "The crystal's structure is within 0.1 Å of space group P-1.", "In our tests on oxides, the gap in r²SCAN with a U missed measured ones by 0.5 eV on average, and was about as often too wide as too narrow.", "r²SCAN+U can choose the wrong magnetic order, or give one to a crystal that really has none.", "With a U, an order of the d orbitals can distort a crystal far more than it really does."], "caution": "Some of these results are doubtful; see the notes after them.", "structure": {"cell": {"a": 5.078, "b": 5.108, "c": 5.515, "alpha": 116.76, "beta": 90.01, "gamma": 119.75}, "sites": [["Fe", "1a", 0, 0, 0], ["Fe", "1a", 0.2949, 0.5789, 0.8706], ["Ti", "1a", 0.501, 0.9979, 0.497], ["Ti", "1a", 0.7912, 0.5811, 0.374], ["O", "1a", 0.0818, 0.7764, 0.1919], ["O", "1a", 0.2027, 0.8017, 0.6663], ["O", "1a", 0.426, 0.5145, 0.2059], ["O", "1a", 0.585, 0.4562, 0.6677], ["O", "1a", 0.6946, 0.1242, 0.2058], ["O", "1a", 0.8633, 0.0686, 0.6753]], "relaxed_in": "r²SCAN+U (U = 2.5 eV on Fe and 1.4 eV on Ti)", "starting_structure": "a measured one from the Crystallography Open Database"}, "values": {"electron_mass_mₑ": 6.1, "electron_masses_by_direction_mₑ": {"at 47° from the normal to the ac plane": 4.6, "at 21° from a": 6.1, "at 12° from the normal to the ab plane": 9.2}, "electron_density_of_states_mass_mₑ": 11, "effective_density_of_conduction_states_at_300_K_per_cm3": 9.3e+20, "distance_to_the_next_conduction_band_of_its_spin_eV": 0.01, "hole_mass_mₑ": 27, "hole_masses_by_direction_mₑ": {"at 30° from the normal to the bc plane": 13, "at 17° from the normal to the ab plane": 32, "at 34° from b": "over 50"}, "hole_density_of_states_mass_mₑ": 17, "effective_density_of_valence_states_at_300_K_per_cm3": 1.8e+21, "distance_to_the_next_valence_band_of_its_spin_eV": 0.01}, "ground_state": {"method": "r²SCAN+U", "program": "dft", "energy_above_hull_meV_per_atom": 0, "magnetic_order": "antiferromagnetic"}, "notes_on_the_results": {"notes": ["Holes: 13.3 mₑ at 30° from the normal to the bc plane, 31.7 at 17° from the normal to the ab plane and 210 at 34° from b, with a harmonic mean of 26.8. Their density-of-states mass, with all bands and valleys, is 17.1 mₑ. At the edge's own wavevector, the next band of its spin lies 0.11 eV lower. Among the states within 0.1 eV of the edge, that vertical distance falls to about 0.01 eV.", "The magnetic cell is twice as large as the crystal's primitive cell. That folds the bands, so the next band can be the same one, brought from another wavevector.", "The remaining notes are on the crystal's structure and ground state.", "The crystal's relaxation began in space group R-3 with 10 atoms in the primitive cell, and didn't keep that symmetry.", "One compound that might be among its lowest competing phases, Fe₁₅Ti₁₃O₄₂ (from the Materials Project, space group P1, with 70 atoms in its primitive cell), went uncalculated, so the energy above the hull may be too low."], "on_the_method": {"known_error": "We have no test on magnets or on bands as narrow as its electrons' and holes', whose masses depend strongly on the functional and the U, and whose real carriers often hop as small polarons."}}, "run_times": {"this_property": ["r²SCAN+U single point with band energies, 6 runs (20 atoms, 192 k-points, spin-polarised): from 65 s (bands at 1 k-point) to 3.5 min (bands at 320 k-points) on 16 vCPUs, summing to 13 min.", "BoltzTraP2, band interpolation and Boltzmann transport (20 atoms, 14 bands, 425 irreducible k-points): 13 s on 4 vCPUs (AMD EPYC).", "Together these used 3.4 vCPU-hours."]}}